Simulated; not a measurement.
{"formula": "FrRbAu2", "space_group": "Amm2", "property": "relaxed structure and formation energy", "method": {"name": "r²SCAN", "program": "our DFT code", "known_error": "On alloys and other crystals with few anions or none in our tests, it missed measured formation enthalpies by 0.05 eV per atom and volumes by 1.5% on average."}, "notes": ["A learned potential took the relaxation's first steps, and DFT finished it. No distortion of lower symmetry was looked for, except any that an order of spins or orbitals brings, so the crystal may be unstable against one.", "The values with spin–orbit coupling rest on a further run, with no atom moved. All the others leave it out. In our tests on six compounds, our DFT code and VASP differed by 0.01 eV per atom on average in the coupling's effect on the formation energy.", "The hull is built from a list of measured and predicted phases of these elements, in the same method. Most of those were relaxed by a learned potential and then loosely by DFT, which in a few left the potential's cell as it was.", "A label such as Au1 counts that element's sites, in the structure's order.", "Nearly all the compounds of Fr from which the hull is built are copies of like elements' compounds, so a missing competing phase is likelier than usual.", "Francium has no stable isotope, so this crystal is radioactive.", "Its two gaps alone don't show whether spin–orbit coupling has inverted the bands.", "In an intermetallic compound, boride, carbide or silicide of a transition metal, the gap in r²SCAN can be too wide as well as too narrow.", "With spin–orbit coupling a gap in r²SCAN is usually too narrow, unless the bands are inverted, so it needn't be nearer the real one than the gap without."], "caution": "Some of these results are doubtful; see the notes after them.", "structure": {"cell": {"a": 4.941, "b": 4.975, "c": 12.672}, "sites": [["Fr", "2a", 0, 0, 0], ["Rb", "2b", 0.5, 0, 0.2832], ["Au", "2a", 0, 0, 0.7092], ["Au", "2b", 0.5, 0, 0.5891]], "relaxed_in": "r²SCAN", "before_relaxation": {"source": "a guess, made by putting other elements into another crystal's structure, with its cell estimated from like compounds, by learned potentials and a fit to DFT's volumes", "space_group": "Amm2", "cell": {"a": 5.02, "b": 4.945, "c": 12.627}, "sites": [["Fr", "2a", 0, 0, 0], ["Rb", "2b", 0.5, 0, 0.2827], ["Au", "2a", 0, 0, 0.7057], ["Au", "2b", 0.5, 0, 0.587]]}}, "values": {"formation_energy_eV_per_atom": -0.31, "energy_above_hull_meV_per_atom": 10, "band_gap_eV": 0.24, "gap_is_direct": false, "least_direct_gap_eV": 0.26, "density_g_per_cm3": 7.49, "volume_Å3_per_atom": 38.94, "magnetic_order": "none", "formation_energy_with_spin_orbit_eV_per_atom": -0.279, "band_gap_with_spin_orbit_eV": 0.07, "least_direct_gap_with_spin_orbit_eV": 0.12, "dimensions_of_bonding": 3, "is_polar": true, "nearest_neighbours_Å": {"Au–Au": 2.9, "Rb–Au": 3.5, "Fr–Au": 3.63}, "neighbours": {"Fr": "7 Au (2 at 3.63, 4 at 3.68 and 1 at 3.69 Å) and 6 Rb (2 at 4.36 and 4 at 4.45 Å)", "Rb": "7 Au (2 at 3.50, 4 at 3.63 and 1 at 3.88 Å) and 6 Fr (2 at 4.36 and 4 at 4.45 Å)", "Au1": "2 Au at 2.90 Å (117° apart), 4 Rb at 3.63 Å and 3 Fr (2 at 3.63 and 1 at 3.69 Å)", "Au2": "2 Au at 2.90 Å (117° apart), 3 Rb (2 at 3.50 and 1 at 3.88 Å) and 4 Fr at 3.68 Å"}, "lowest_mixture_of_other_formulas": [{"formula": "FrAu", "space_group": "Cmcm", "share_of_atoms": 0.5, "formation_energy_eV_per_atom": -0.313, "structure_is_by_analogy": true}, {"formula": "RbAu", "space_group": "Cmcm", "share_of_atoms": 0.5, "formation_energy_eV_per_atom": -0.326, "structure_is_from": "Alexandria"}], "energy_above_that_mixture_meV_per_atom": 10}, "notes_on_the_results": {"notes": ["With a gap as narrow as this crystal's, r²SCAN can put the wrong valley lowest, as it does in Ge.", "The formation energy is relative to bcc Fr (a calculated form, as the solid has never been made), bcc Rb and fcc Au.", "The RbAu in the mixture lies 24 meV per atom below a measured form, which is in space group Pm-3m (COD 1517938).", "Another structure of this formula, one built by analogy with a form of CsRbAu₂, in space group Fm-3m, lies 20 meV per atom above the crystal.", "The relaxed crystal is itself among the listed phases, one built by analogy with a form of CsRbAu₂.", "No moments survive from a start with parallel spins.", "The band gap is indirect, from a point near k = (0, 0.44, 0) to a point near k = (0.33, 0, 1). The least direct gap lies at a point near k = (0, 0.44, 0). Here k is in the reciprocal axes of the conventional cell."]}, "run_times": {"relaxation_and_ground_state": ["The learned potential PET-MAD, first guess at the structure, which DFT may not use (4 atoms): 9 s on 4 vCPUs (Intel Xeon).", "Our DFT code, r²SCAN single point, 3 runs (4 atoms): from 12 s (72 k-points) to 39 s (75 k-points, spin-polarised) on 4 vCPUs (Intel Xeon), summing to 79 s.", "Our DFT code, r²SCAN relaxation, 2 runs (4 atoms): 97 s (256 k-points, 4 steps) and 2.1 min (120 k-points, 10 steps) on 4 vCPUs (Intel Xeon).", "Our DFT code, r²SCAN single point with band energies, 2 runs (4 atoms, 160 k-points): 23 s (bands at 15 k-points) and 58 s (bands at 166 k-points) on 4 vCPUs (Intel Xeon).", "Our DFT code, r²SCAN+SOC single point with band energies (4 atoms, 72 k-points, bands at 12 k-points): 52 s on 4 vCPUs (Intel Xeon).", "Our DFT code, r²SCAN+SOC single point with band energies (4 atoms, 72 k-points, with a search for the band edges over many further k-points): 75 s on 16 vCPUs (Intel Xeon).", "Together these used 50 vCPU-minutes."]}}